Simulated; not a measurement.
{"material": "amorphous Hf₀.₈Al₀.₂O₁.₉ on SiGe₃", "family": "amorphous insulators on silicon, germanium and other cubic channels", "design": {"channel": "SiGe3", "host": "Hf", "guest": "Al", "share": 0.2, "nitrogen": 0}, "what": "one cell of amorphous Hf₀.₈Al₀.₂O₁.₉", "formula": "Al8Hf32O76", "method": "Quenched from the melt with the learned potential PET-MAD, which also gave the vibrations, and relaxed with its cell in r²SCAN (our DFT code). The gap with vibrations is from one snapshot, so its difference from the gap at rest is noisy. A gap is at Γ. It passes over one filled level for every 20 anions, and up to as many empty ones that are spread over fewer than ten atoms. The optical permittivity is from r²SCAN in VASP.", "check_against_measurements": {"summary": "This method failed its check, against internal photoemission from one group on 12 channels and photoemission from seven groups on silicon. Between channels, a change in the insulator's conduction edge over the channel's valence edge was 0.68 eV off (root mean square), where 0.5 was allowed and predicting no change gives 0.70. A change of insulator was 0.69 eV off for electrons, against 0.64, and 0.87 for holes, against 0.92. Without silica, both were about twice as far off as predicting no change. Against internal photoemission, the conduction edges of insulators other than silica lay 0.5 eV too low on silicon, on average, and 0.5 eV too high on germanium. Barriers for holes were 0.7 eV too high on average, and Al₂O₃'s and HfO₂'s on silicon 0.9 to 2.3 eV too high. Nine of the alloy channels weren't compared, SiGe among them. The channel's gap, which the barrier for electrons subtracts, is unchecked, as are the density, the permittivity and the bonds.", "properties": {}}, "caveats": ["By our own rule, a cell is partly crystallised if its cations' strongest Bragg peak is over half a perfect crystal's. Glassy ones have 0.15 to 0.4 of it, and some lie between.", "The hybrid's gaps of these glasses can miss those of real films by about 2 eV either way. Silica's is 9.9 eV against a measured 8.9 (Afanas'ev and Stesmans, 2000)."], "quench_ps": 13.8, "partly_crystallised": false, "density_g_cm3": 7.54, "optical_permittivity_zz": 3.611, "gap_ev": {"r2scan": 4.826, "hse06": 5.817, "dielectric_dependent_pbe0": 6.848, "dielectric_dependent_pbe0_with_vibrations": 6.465}, "cations": {"Al": {"anions_around": 4.625, "median_bond_angstrom": 1.8}, "Hf": {"anions_around": 6.469, "median_bond_angstrom": 2.113}}, "largest_force_left_ev_angstrom": 0.035, "structure_from_learned_potential": {"lattice_angstrom": [[11.66, 0.0, 0.0], [0.0, 11.66, 0.0], [0.0, 0.0, 11.66]], "sites_fractional": [["Al", 0.4413, 0.9368, 0.2351], ["O", 0.5618, 0.1769, 0.6563], ["O", 0.7979, 0.3298, 0.3115], ["O", 0.8652, 0.4369, 0.0209], ["O", 0.0263, 0.8286, 0.8804], ["O", 0.3612, 0.2052, 0.3832], ["Hf", 0.5307, 0.521, 0.4621], ["Al", 0.6548, 0.3755, 0.2734], ["O", 0.9862, 0.5608, 0.2591], ["Hf", 0.2617, 0.8172, 0.3668], ["O", 0.2776, 0.7164, 0.0012], ["O", 0.7909, 0.087, 0.3184], ["Hf", 0.2187, 0.8764, 0.6409], ["Hf", 0.7134, 0.1234, 0.1739], ["O", 0.249, 0.4913, 0.1857], ["O", 0.2927, 0.385, 0.9592], ["O", 0.7516, 0.2988, 0.5947], ["Hf", 0.5254, 0.1819, 0.826], ["O", 0.6779, 0.0451, 0.785], ["O", 0.1457, 0.1448, 0.793], ["Hf", 0.5796, 0.5244, 0.7814], ["Al", 0.9329, 0.2999, 0.0325], ["O", 0.5514, 0.0368, 0.2401], ["O", 0.5539, 0.3516, 0.8523], ["Al", 0.2519, 0.1779, 0.6895], ["Hf", 0.6329, 0.8459, 0.7978], ["O", 0.177, 0.1666, 0.5371], ["O", 0.6672, 0.4064, 0.1194], ["O", 0.1268, 0.3828, 0.3655], ["O", 0.0257, 0.3368, 0.1541], ["O", 0.3037, 0.9744, 0.2994], ["O", 0.9468, 0.0752, 0.8667], ["O", 0.8056, 0.855, 0.2597], ["O", 0.9902, 0.4059, 0.6988], ["Hf", 0.0944, 0.9891, 0.857], ["Hf", 0.5119, 0.8472, 0.4866], ["O", 0.4721, 0.0224, 0.4649], ["O", 0.6857, 0.8991, 0.4715], ["O", 0.5977, 0.5182, 0.297], ["Hf", 0.9297, 0.5931, 0.0715], ["Hf", 0.5213, 0.1654, 0.3607], ["O", 0.0696, 0.9612, 0.6729], ["Hf", 0.7055, 0.3692, 0.9489], ["O", 0.535, 0.4301, 0.6206], ["O", 0.9614, 0.7592, 0.1387], ["O", 0.4159, 0.8811, 0.0991], ["Hf", 0.8261, 0.4488, 0.6362], ["Al", 0.3037, 0.6257, 0.1245], ["O", 0.1159, 0.7159, 0.3925], ["O", 0.143, 0.7254, 0.6866], ["Al", 0.8051, 0.9472, 0.3812], ["Hf", 0.9548, 0.7514, 0.3172], ["Hf", 0.0678, 0.5687, 0.6765], ["Hf", 0.6685, 0.0374, 0.6035], ["O", 0.4513, 0.8183, 0.3288], ["Hf", 0.8305, 0.2192, 0.4547], ["O", 0.1969, 0.0013, 0.9902], ["O", 0.7397, 0.9887, 0.0723], ["Hf", 0.8869, 0.7494, 0.813], ["Hf", 0.749, 0.7059, 0.5618], ["Hf", 0.783, 0.078, 0.9237], ["O", 0.6268, 0.5374, 0.9523], ["Hf", 0.998, 0.2438, 0.7923], ["O", 0.9792, 0.1987, 0.6251], ["O", 0.9933, 0.183, 0.4099], ["O", 0.3068, 0.0353, 0.6401], ["O", 0.5572, 0.9061, 0.6539], ["O", 0.9251, 0.3859, 0.4817], ["O", 0.5698, 0.344, 0.4222], ["O", 0.2697, 0.6914, 0.2537], ["O", 0.4385, 0.0578, 0.9009], ["O", 0.833, 0.6867, 0.9629], ["O", 0.7762, 0.8785, 0.9014], ["O", 0.4914, 0.8165, 0.8967], ["O", 0.0011, 0.6211, 0.839], ["O", 0.2032, 0.3314, 0.6725], ["Hf", 0.3154, 0.4104, 0.7957], ["O", 0.4154, 0.5444, 0.789], ["O", 0.1334, 0.512, 0.5296], ["Hf", 0.9657, 0.4, 0.3032], ["Hf", 0.7884, 0.8138, 0.0909], ["O", 0.1918, 0.538, 0.796], ["O", 0.8899, 0.6262, 0.6556], ["O", 0.845, 0.1871, 0.0837], ["O", 0.7833, 0.6284, 0.165], ["O", 0.5974, 0.2421, 0.2273], ["O", 0.6269, 0.7579, 0.0851], ["O", 0.7892, 0.8326, 0.6833], ["O", 0.058, 0.3118, 0.9434], ["O", 0.9525, 0.9137, 0.413], ["O", 0.4539, 0.6269, 0.1033], ["O", 0.8448, 0.6974, 0.4282], ["O", 0.1029, 0.5679, 0.0238], ["O", 0.5723, 0.6884, 0.508], ["Hf", 0.3444, 0.933, 0.9472], ["Hf", 0.0189, 0.0437, 0.5221], ["O", 0.3386, 0.8099, 0.5244], ["O", 0.3631, 0.538, 0.4266], ["O", 0.835, 0.055, 0.5418], ["O", 0.7457, 0.4489, 0.7844], ["Hf", 0.0879, 0.3251, 0.5353], ["O", 0.7139, 0.5341, 0.5405], ["Hf", 0.6259, 0.5755, 0.1253], ["Hf", 0.2068, 0.546, 0.3632], ["Hf", 0.1608, 0.4125, 0.0556], ["Al", 0.4856, 0.7598, 0.0371], ["O", 0.654, 0.1574, 0.4728], ["O", 0.6489, 0.1898, 0.9675], ["O", 0.6463, 0.6829, 0.7455], ["O", 0.8428, 0.2596, 0.8789], ["Al", 0.601, 0.2984, 0.5708], ["O", 0.3706, 0.2408, 0.7661], ["O", 0.245, 0.8683, 0.8156], ["Hf", 0.1579, 0.6948, 0.8773], ["Hf", 0.3008, 0.0683, 0.4599], ["O", 0.1686, 0.9428, 0.4722]]}, "structure_after_r2scan": {"lattice_angstrom": [[11.753, -0.069, -0.06], [-0.069, 11.602, 0.01], [-0.06, 0.01, 11.539]], "sites_fractional": [["Al", 0.44, 0.937, 0.2365], ["O", 0.5614, 0.1755, 0.6535], ["O", 0.7965, 0.3278, 0.3095], ["O", 0.8695, 0.4377, 0.0198], ["O", 0.0288, 0.8275, 0.885], ["O", 0.365, 0.2069, 0.3824], ["Hf", 0.5307, 0.5191, 0.4592], ["Al", 0.6546, 0.375, 0.2713], ["O", 0.9841, 0.5636, 0.2559], ["Hf", 0.2574, 0.8197, 0.3657], ["O", 0.2871, 0.7161, 0.0012], ["O", 0.791, 0.0842, 0.3169], ["Hf", 0.2139, 0.8766, 0.6421], ["Hf", 0.7133, 0.1258, 0.1714], ["O", 0.2541, 0.4876, 0.1947], ["O", 0.2944, 0.388, 0.9678], ["O", 0.7522, 0.2969, 0.5943], ["Hf", 0.526, 0.1833, 0.8238], ["O", 0.6782, 0.0444, 0.7844], ["O", 0.1511, 0.1395, 0.7968], ["Hf", 0.5772, 0.5233, 0.7792], ["Al", 0.9354, 0.2998, 0.0293], ["O", 0.5518, 0.0352, 0.2404], ["O", 0.5559, 0.3512, 0.8516], ["Al", 0.2512, 0.1776, 0.6903], ["Hf", 0.6336, 0.845, 0.7995], ["O", 0.185, 0.1757, 0.5378], ["O", 0.6727, 0.4076, 0.1178], ["O", 0.1215, 0.3867, 0.3666], ["O", 0.0251, 0.3353, 0.1559], ["O", 0.3039, 0.977, 0.2981], ["O", 0.9532, 0.0769, 0.8748], ["O", 0.8059, 0.8516, 0.2559], ["O", 0.9847, 0.4073, 0.7013], ["Hf", 0.0965, 0.9887, 0.8647], ["Hf", 0.506, 0.8442, 0.4895], ["O", 0.4709, 0.021, 0.4659], ["O", 0.6831, 0.8948, 0.4692], ["O", 0.5996, 0.5181, 0.2948], ["Hf", 0.9333, 0.5985, 0.0509], ["Hf", 0.5222, 0.1649, 0.3586], ["O", 0.0675, 0.9598, 0.6748], ["Hf", 0.7091, 0.3696, 0.9473], ["O", 0.5384, 0.4288, 0.6174], ["O", 0.9608, 0.7618, 0.1286], ["O", 0.4185, 0.8807, 0.0994], ["Hf", 0.8242, 0.4492, 0.6356], ["Al", 0.3064, 0.6227, 0.1275], ["O", 0.1127, 0.7173, 0.3917], ["O", 0.1334, 0.7272, 0.693], ["Al", 0.8029, 0.9428, 0.3786], ["Hf", 0.9509, 0.7451, 0.3104], ["Hf", 0.0653, 0.5669, 0.682], ["Hf", 0.6693, 0.0352, 0.6021], ["O", 0.446, 0.8177, 0.33], ["Hf", 0.8308, 0.2168, 0.4535], ["O", 0.2009, 0.9973, 0.998], ["O", 0.7369, 0.9902, 0.0704], ["Hf", 0.8897, 0.7535, 0.8095], ["Hf", 0.7459, 0.7074, 0.5589], ["Hf", 0.7877, 0.0793, 0.9226], ["O", 0.6258, 0.5373, 0.9501], ["Hf", 0.0082, 0.245, 0.7925], ["O", 0.9819, 0.1966, 0.6259], ["O", 0.9937, 0.181, 0.4117], ["O", 0.3049, 0.0345, 0.6415], ["O", 0.557, 0.9038, 0.6549], ["O", 0.924, 0.3844, 0.4811], ["O", 0.5727, 0.3426, 0.4191], ["O", 0.266, 0.6913, 0.2538], ["O", 0.4361, 0.0641, 0.9032], ["O", 0.8225, 0.6873, 0.9514], ["O", 0.7838, 0.8834, 0.8988], ["O", 0.4908, 0.8187, 0.8946], ["O", 0.9973, 0.6185, 0.8563], ["O", 0.1849, 0.3282, 0.6911], ["Hf", 0.3097, 0.4101, 0.8022], ["O", 0.4138, 0.5404, 0.7854], ["O", 0.1346, 0.5114, 0.5371], ["Hf", 0.9622, 0.4033, 0.3008], ["Hf", 0.7869, 0.8139, 0.085], ["O", 0.19, 0.541, 0.8014], ["O", 0.8911, 0.6284, 0.6591], ["O", 0.8466, 0.1877, 0.0828], ["O", 0.7879, 0.6311, 0.1554], ["O", 0.596, 0.2419, 0.2227], ["O", 0.6254, 0.7581, 0.078], ["O", 0.7877, 0.8342, 0.6812], ["O", 0.0634, 0.3142, 0.9457], ["O", 0.9493, 0.9122, 0.4126], ["O", 0.4553, 0.6246, 0.1078], ["O", 0.8431, 0.6968, 0.4267], ["O", 0.1126, 0.5704, 0.032], ["O", 0.5705, 0.6866, 0.5059], ["Hf", 0.3467, 0.9346, 0.9483], ["Hf", 0.0159, 0.0392, 0.5209], ["O", 0.3332, 0.8089, 0.5261], ["O", 0.363, 0.5368, 0.4293], ["O", 0.8344, 0.0529, 0.5427], ["O", 0.7436, 0.4498, 0.7829], ["Hf", 0.085, 0.3252, 0.5365], ["O", 0.7148, 0.5344, 0.5372], ["Hf", 0.6288, 0.5771, 0.1229], ["Hf", 0.2067, 0.5471, 0.3664], ["Hf", 0.163, 0.4111, 0.065], ["Al", 0.4818, 0.7572, 0.0355], ["O", 0.6556, 0.155, 0.4703], ["O", 0.6535, 0.1911, 0.9637], ["O", 0.6431, 0.6833, 0.742], ["O", 0.8501, 0.2616, 0.8779], ["Al", 0.6029, 0.2971, 0.569], ["O", 0.3711, 0.2464, 0.7599], ["O", 0.2453, 0.869, 0.8172], ["Hf", 0.1587, 0.6958, 0.8841], ["Hf", 0.3018, 0.0712, 0.46], ["O", 0.1666, 0.9463, 0.4706]]}, "run_times": ["r²SCAN and HSE06 on the channel's crystal in our DFT code (8 atoms): 227 s on 16 vCPUs (AMD EPYC).", "melt, quench and vibrations of the glass with PET-MAD, 6 runs (116 atoms): 1,861 to 2,797 s each on 4 vCPUs (AMD EPYC).", "r²SCAN relaxation of the glass in our DFT code, 6 runs (116 atoms): 190 to 754 s each on 16 vCPUs (AMD EPYC, Intel Xeon).", "levels of the glass in our DFT code, once with HSE06 and twice with dielectric-dependent PBE0, 6 runs (116 atoms): 586 to 992 s each on 16 vCPUs (AMD EPYC, Intel Xeon).", "melt and quench of the insulator on the channel with PET-MAD, 10 runs (220 atoms): 720 to 1,123 s each on 16 vCPUs (AMD EPYC, Intel Xeon).", "r²SCAN relaxation of the stack in our DFT code, 10 runs (220 atoms): 225 to 613 s each on 16 vCPUs (Intel Xeon)."]}